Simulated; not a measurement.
{"formula": "AgAu5Si", "space_group": "P4/mmm", "property": "orbital make-up of the electronic states", "method": {"name": "r²SCAN, with Löwdin's projections of the states", "program": "our DFT code", "known_error": "In our tests on 61 crystals, our DFT code and VASP agreed within 0.05 eV on a centre and 1 point on a share nine times in ten, but another choice of orbitals often changes a share by 10 to 60% of itself, and typically moves a centre by 0.1 eV, or by 0.3 for an early metal's d and 0.7 for a metal's p."}, "notes": ["Our DFT code projects the states on free atoms' orbitals, made orthogonal by Löwdin's method, and our own script averages over energy, so counts and shares are approximate.", "A shell's centre is the mean energy of the middle 80% of its filled states, over all its element's atoms, and its marks are the means around their 10% and 90% points. Its count includes its share of the bonds, so a formally empty shell has one too.", "Energies are from the Fermi level, and states are counted down to −12 eV, or −17 for Si 3p. A shell may have gaps between its marks, so its centre is a mean and needn't be a level. Weight in a distant band can pull a mark far out, and the centre too.", "Densities of states are of both spins, and are converged to about 5%, except beside narrow peaks and in dips. Those at the Fermi level are averaged over about 0.1 eV, so beside a steep edge they take in its tail.", "These states are calculated without spin–orbit coupling, which would split Au 5d."], "caution": "Some of these results are doubtful; see the notes after them.", "structure": {"cell": {"a": 4.181, "c": 7.03}, "sites": [["Ag", "1a", 0, 0, 0], ["Au", "1c", 0.5, 0.5, 0], ["Au", "4i", 0, 0.5, 0.2918], ["Si", "1d", 0.5, 0.5, 0.5]], "relaxed_in": "r²SCAN", "starting_structure": "a calculated one from the Open Quantum Materials Database"}, "values": {"filled_shells": {"Ag 4d": {"electrons_per_atom": 9.9, "centre_eV": -4.46, "lower_mark_eV": -6.2, "upper_mark_eV": -2.9}, "Au 5d": {"electrons_per_atom": 9.7, "centre_eV": -4.79, "lower_mark_eV": -6.7, "upper_mark_eV": -2.9}, "Si 3p": {"electrons_per_atom": 3.1, "centre_eV": -4.93, "lower_mark_eV": -7.8, "upper_mark_eV": -0.8}}, "states_at_the_fermi_level_per_eV_per_atom": 0.29, "mean_states_per_eV_per_atom_in_ranges_from_the_fermi_level": {"−1.5 to 0 eV": 0.3, "−0.3 to 0 eV": 0.3, "0 to 0.3 eV": 0.29, "0 to 1.5 eV": 0.28}, "shares_at_the_fermi_level_percent": {"Au 5d": 23, "Si 3p": 19, "Ag 4d": 2, "the rest": 56}, "states_at_the_fermi_level_per_eV_per_atom_of_its_element": {"Ag 4d": 0.035, "Au 5d": 0.093, "Si 3p": 0.38}}, "ground_state": {"method": "r²SCAN", "program": "our DFT code", "energy_above_hull_meV_per_atom": 6, "magnetic_order": "none"}, "notes_on_the_results": {"notes": ["Within 1.5 eV of the Fermi level the density of states, per eV and atom and averaged over about 0.1 eV, is highest (0.38) at the lower end of that range. Within 1.5 eV of the Fermi level it is lowest (0.26) at the upper end of that range.", "The rest of the states lies in shells that aren't named, such as most elements' outer s, or in no orbital, as between the atoms. At the Fermi level it is so large that the named shells are a poor description. Most metals' empty p shells aren't projected on, so their neighbours' counts and shares take in part of that weight."]}, "run_times": {"this_property": ["Our DFT code, r²SCAN single point with density of states (7 atoms, 405 k-points, 2,560-point k-mesh for the density of states): 36 s on 4 vCPUs (AMD EPYC)."]}}